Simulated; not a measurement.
{"what": "the O 1s, Al 2p and Si 2p XPS lines at a defect", "defect": "interstitial O", "place": "3.7 Å into the amorphous Al₂O₃ from interface 2, amorphous Al₂O₃ over amorphous SiO₂", "stack": "amorphous Al₂O₃ on amorphous SiO₂", "model": "The clean cell has 235 atoms and is 11.0 × 11.0 Å in the plane. It repeats 11 Å of amorphous Al₂O₃ and 13 Å of amorphous SiO₂, with no vacuum. The periodic stack has 11 Å of amorphous Al₂O₃ and 13 Å of amorphous SiO₂, with two abrupt interfaces and no hydrogen. Both glasses were melted and quenched together, with walls to keep their cations from mixing, on the learned potential NEP89, and then annealed on the learned potential PET-MAD, while a restraint kept the layers from polarising along the normal. This one was chosen from 8 that r²SCAN relaxed, by their energies, gaps, built-in fields and odd coordinations. r²SCAN aged it by keeping whichever of 140 local disturbances lowered it, and relaxed its atoms and its period at a fixed area. It is one model of many possible local structures.", "method": "XPS binding energies by ΔSCF in VASP 6.6.1, with plane waves to 420 eV and PAW potentials, in the screened hybrid HSE06, the meta-GGA r²SCAN and the GGA PBEsol, each self-consistent. A binding energy is the total energy with one core electron taken from one atom, less the ground state's, with the atoms held. The valence electrons relax about the hole. The hole is spherical and has no spin, and the other core electrons are frozen, so there are no multiplets, spin–orbit splittings, satellites or widths. The structures were relaxed beforehand in our DFT code's HSE06. The runs have the one k-point (¼, ¼, ¼). The electron leaves the cell, and the hole's periodic images are removed by this study's own solution of Komsa and Pasquarello's model, with the layers' calculated optical permittivities. That leaves a lone hole at its nearest interface, with the thick layer on each side going on for ever, and with any layer of under 8.5 Å between them as it is. No layer has free carriers. The defect has the lowest form that a search found near its site, from starts that were built by rule or proposed by learned potentials. It's named as it was built, and its bonds show what it became. Only a few of the added and near atoms have a hole. Most near ones were picked for a bond to an added atom or for the largest change of their potential in our DFT code, so they aren't typical. Each charge has the spin that a search for lower electronic states found in our DFT code, and keeps it with the hole. Of the charges that stayed at the defect, those given are up to three that HSE06 has lowest as the Fermi level crosses the gap of amorphous Al₂O₃, with the one at its top, and the neutral one of a bare O vacancy. None under −4 was tried, and those over +4 only for some impurities and added protons. The defect's own images are removed by that model too, with static permittivities, and its cell is lined up with the clean stack at the far atoms. The PAW files are Al_GW, O and Si_GW. VASP's warning from BRMIX comes once, as a charged cell's run starts from neutral atoms' densities, and is harmless there. Where mixing didn't settle, a run went on by direct minimisation, and any error from FEXCP is that first try's.", "known_errors": "Against measurements, this study's HSE06 values (r²SCAN's at metals) were off on average by 0.32 eV (28.4%) in 55 shifts of atoms at interfaces or defects (with the right sign in 50 of the 51 of 0.3 eV or more), 0.33 eV (12.1%) in 16 shifts between layers (with the right sign in 16 of the 16 of 0.3 eV or more) and 0.42 eV (42% of a typical shift of 1 eV) in 38 lines counted from another element's or from a metal's Fermi level. Our marks are 25% with nine right signs in ten for each of the first two groups, and 0.5 eV for the third. By those, the first misses. Without GeO₂'s values, whose miss led us to change Ge's PAW file, the first group was 0.29 eV (26.6%) off, and the first misses. 49 more measured values have no calculated one. A measured peak's assignment to a bonding is itself often inferred, and some were measured on another shell, as Ga's and Ge's 3d. Of the shifts in the first two groups, O's 12 were 0.50 eV (32.1%) off; Si's 36 were 0.20 eV (10.8%) off. As a test of the frozen core, HSE06's shifts between gas molecules were set against all-electron ΔSCF in PySCF: O 1s was, on average over 15 shifts, 0.02 eV (1%) off; Al 2p was, on average over 2 shifts, 0.15 eV (12%) off; Si 2p was, on average over 5 shifts, 0.26 eV (12%) too large. In r²SCAN, a cell of twice the area moved six shifts in three clean stacks by up to 0.04 eV (4% of a shift of 1 eV), and a 4 × 4 mesh of k-points by up to 0.01. A shift between two layers includes this model's interface dipole. Its error can only be judged from the band offsets, which have the functional's own error too. Over this study's defects the size checks average 0.02, 0.03 and 0.07 eV at charges 0, ±1 and ±2 (about 9, 3 and 6% of the initial-state changes), though far-reaching forms have none. At ±3 and ±4, where few have one, the correction for the defect's images averages 0.4 eV (25%). No higher charge has one, so those are the least sure. ", "notes": ["With the defect in charge +1, the added atom has displaced one of the stack's own, which leaves O84 or O123 as the interstitial, and the place and centre given are O84's; O84 lies 3.4 Å from its own site in the clean stack; 10 bonds beyond the defect's own atoms have formed or broken, so the changes include a rearrangement of the stack.", "With the defect in charge 0, the added atom has displaced one of the stack's own, which leaves O84 or O123 as the interstitial, and the place and centre given are O123's; O84 lies 3.4 Å from its own site in the clean stack; 11 bonds beyond the defect's own atoms have formed or broken, so the changes include a rearrangement of the stack.", "With the defect in charge −2, the added atom has pushed one of the stack's own over 2 Å away; O84 lies 2.2 Å from its own site in the clean stack; 5 bonds beyond the defect's own atoms have formed or broken, so the changes include a rearrangement of the stack.", "An unpaired electron splits the lines of the atoms that it lies on, and the values are of the mean.", "No value is given where the hole pulls an empty level under the filled ones, and draws electrons into it, which sudden photoemission need not do. That is so in PBEsol for O236 in charge +1 and O84 in charge 0, and in r²SCAN and PBEsol for Al17 in charge +1, Si163 in charge +1 and O84 in charge +1.", "No value is given where it wasn't run, as r²SCAN's hole had drawn electrons into an empty level. That is so in HSE06 for O84 in charge +1."], "conventions": "A shift is positive where the binding energy is higher, and counts from a layer's mean line in the clean stack: O 1s and Al 2p from that of the amorphous Al₂O₃ and Si 2p from that of the amorphous SiO₂. A mean line is that of the layer's regular inner atoms, with their mean initial state and the mean screening of up to three of them. A shift's initial-state part is that of the core's Kohn–Sham level in the ground state, and its final-state part is the rest, which comes from how the hole is screened. Each binding energy is calculated as a difference from the same line in a gas, and put on an absolute scale by the measured O 1s at 539.9 eV in H₂O (as given in Huang, J. Chem. Theory Comput., 20, 7990, 2024), Al 2p at 79.33 eV in Al(C₅H₇O₂)₃ (as given in Schaaf, Lawrence Berkeley Laboratory preprint LBL-4176, 1975, on an old scale that is probably about 0.2 eV low) and Si 2p at 107.3 eV in SiH₄ (as given in Ozaki, arXiv:1607.05544, 2016). A shift uses no measured value. The valence edge of amorphous Al₂O₃ is its bulk's, at the layer's middle in the clean stack, in each functional's own bands, and a crystal's includes spin–orbit coupling. Its distance from this cell's last filled level is our DFT code's, with r²SCAN's for PBEsol. A measurement from the Fermi level is higher by that level's height over the edge. An IAO charge is an atom's charge in our DFT code's intrinsic atomic orbitals, in HSE06, without the hole. Atoms keep their numbers in the clean stack. A depth counts from the plane that divides two layers, which an interface's own atoms can lie on either side of. Interface 1 is amorphous Al₂O₃ under amorphous SiO₂. Interface 2 is amorphous Al₂O₃ over amorphous SiO₂. Added atoms follow the last. A change is an atom's binding energy with the defect, less its own in the clean stack. Places in Å count from the defect's centre, with z across the layers. A size check is what a cell of twice the area, relaxed again, would add to a line's initial-state part, going by the potential at that atom in our DFT code's HSE06. The values don't include it.", "mean_lines_of_the_clean_stack": [{"line": "Al 2p", "layer": "amorphous Al₂O₃", "inner_atoms": 24, "of_which_a_hole_counts_in_the_mean": 3, "shift_eV": "the zero", "Al 2p binding energy from the valence edge of amorphous Al₂O₃, eV": {"HSE06": 72.06, "r²SCAN": 72.88, "PBEsol": 73.17}, "standard_deviation_of_their_initial_state_shifts_in_PBEsol_eV": 0.43, "slope_of_the_layer's_initial_state_shifts_along_z_in_PBEsol_eV_per_nm": -0.09, "part of the line that is screening by the other layers, in the continuum model, eV": 0.03}, {"line": "O 1s", "layer": "amorphous Al₂O₃", "inner_atoms": 36, "of_which_a_hole_counts_in_the_mean": 3, "shift_eV": "the zero", "O 1s binding energy from the valence edge of amorphous Al₂O₃, eV": {"HSE06": 528.57, "r²SCAN": 529.46, "PBEsol": 529.8}, "standard_deviation_of_their_initial_state_shifts_in_PBEsol_eV": 0.51, "slope_of_the_layer's_initial_state_shifts_along_z_in_PBEsol_eV_per_nm": -0.09, "part of the line that is screening by the other layers, in the continuum model, eV": 0.03}, {"line": "Si 2p", "layer": "amorphous SiO₂", "inner_atoms": 17, "of_which_a_hole_counts_in_the_mean": 3, "shift_eV": "the zero", "Si 2p binding energy from the valence edge of amorphous Al₂O₃, eV": {"HSE06": 100.19, "r²SCAN": 101.01, "PBEsol": 101.13}, "standard_deviation_of_their_initial_state_shifts_in_PBEsol_eV": 0.2, "slope_of_the_layer's_initial_state_shifts_along_z_in_PBEsol_eV_per_nm": -0.02, "part of the line that is screening by the other layers, in the continuum model, eV": -0.04}, {"line": "O 1s", "layer": "amorphous SiO₂", "inner_atoms": 33, "of_which_a_hole_counts_in_the_mean": 3, "shift_eV": {"HSE06": 0.68, "r²SCAN": 0.68, "PBEsol": 0.68}, "O 1s binding energy from the valence edge of amorphous Al₂O₃, eV": {"HSE06": 529.25, "r²SCAN": 530.14, "PBEsol": 530.48}, "standard_deviation_of_their_initial_state_shifts_in_PBEsol_eV": 0.16, "slope_of_the_layer's_initial_state_shifts_along_z_in_PBEsol_eV_per_nm": -0.02, "part of the line that is screening by the other layers, in the continuum model, eV": -0.04}], "the_same_atoms_in_the_clean_stack": [{"atom": "Al17", "place": "1.2 Å into the amorphous Al₂O₃ from interface 2", "bonds_angstrom": {"O84": 1.696, "O97": 1.706, "O111": 1.797, "O181": 1.84}, "iao_charge": 1.38, "Al 2p shift, eV": {"HSE06": 0.28, "r²SCAN": 0.26, "PBEsol": 0.28}, "parts_of_PBEsol's_shift_eV": {"initial_state": 0.13, "final_state": 0.15}}, {"atom": "Si163", "place": "0.4 Å into the amorphous Al₂O₃ from interface 2", "bonds_angstrom": {"O204": 1.572, "O111": 1.648, "O120": 1.651, "O68": 1.653}, "iao_charge": 1.81, "Si 2p shift, eV": {"HSE06": 0.49, "r²SCAN": 0.48, "PBEsol": 0.44}, "parts_of_PBEsol's_shift_eV": {"initial_state": 0.66, "final_state": -0.22}}, {"atom": "O84", "place": "0.3 Å into the amorphous SiO₂ from interface 2", "bonds_angstrom": {"Si144": 1.616, "Al17": 1.696}, "bond_angles_degrees": [149], "iao_charge": -0.94, "O 1s shift, eV": {"HSE06": -0.3, "r²SCAN": -0.29, "PBEsol": -0.28}, "parts_of_PBEsol's_shift_eV": {"initial_state": -0.49, "final_state": 0.21}}], "with_the_defect": [{"charge": "+1", "net_spin_moment_mu_B": 1, "hirshfeld_spins_in_dft's_HSE06": {"O84": 0.41, "O123": 0.43}, "Fermi levels at which our DFT code's HSE06 has it lowest of the charges that stayed at the defect, in eV over the valence edge of amorphous Al₂O₃ where that layer comes nearest, in a gap of 5.44 eV": [0.0, 0.59], "place": "2.3 Å into the amorphous Al₂O₃ from interface 2", "new_bonds_angstrom": {"Al3–O74": 2.03, "Al16–O123": 2.06, "Al17–O236": 1.71, "Al27–O84": 1.86, "Al37–O190": 1.98, "O84–O123": 1.3, "Si144–O236": 1.62}, "broken_bonds_angstrom": {"Al17–O84": 3.15, "Al27–O123": 2.66, "Al29–O123": 2.58, "Al37–O197": 3.5, "O84–Si144": 4.61}, "atoms_with_a_hole": [{"atom": "O236", "which": "added, and now on one of the stack's own sites", "place": "0.3 Å into the amorphous SiO₂ from interface 2", "bonds_angstrom": {"Si144": 1.625, "Al17": 1.706}, "bond_angles_degrees": [142], "iao_charge": -0.93, "O 1s shift, eV": {"HSE06": 0.21, "r²SCAN": 0.17}, "size_check_eV": 0.04}, {"atom": "Al17", "which": "bonded to the added O", "place": "1.2 Å into the amorphous Al₂O₃ from interface 2", "bonds_angstrom": {"O236": 1.706, "O97": 1.714, "O111": 1.8, "O181": 1.848}, "iao_charge": 1.38, "Al 2p shift, eV": {"HSE06": 0.86}, "change_eV": {"HSE06": 0.58}, "size_check_eV": 0.01}, {"atom": "Si163", "which": "4.1 Å from the defect's centre", "place": "0.3 Å into the amorphous Al₂O₃ from interface 2", "bonds_angstrom": {"O204": 1.572, "O68": 1.636, "O120": 1.645, "O111": 1.656}, "iao_charge": 1.82, "Si 2p shift, eV": {"HSE06": 1.09}, "change_eV": {"HSE06": 0.6}, "size_check_eV": -0.03}, {"atom": "O84", "which": "0.0 Å from the defect's centre", "place": "2.3 Å into the amorphous Al₂O₃ from interface 2", "bonds_angstrom": {"O123": 1.303, "Al27": 1.859}, "bond_angles_degrees": [113], "iao_charge": -0.21, "size_check_eV": 0.03}], "near_atoms_angstrom": {"O84": [0.0, 0.0, 0.0], "O123": [0.15, -0.45, 1.21], "Al27": [1.5, 0.89, -0.65], "O221": [0.58, 2.37, -0.86], "Al29": [-2.32, -0.95, 0.67], "O185": [-1.34, -2.28, 0.12], "O82": [2.45, 0.63, 0.85], "Al41": [0.19, -2.48, 1.06], "O67": [1.24, -2.53, -0.41], "O230": [-2.09, 0.16, 1.97], "O197": [2.06, 0.14, -2.04], "O97": [-1.7, 2.4, 0.29], "O111": [-2.89, 0.01, -0.67], "Al16": [1.8, -0.25, 2.43], "Al17": [-2.41, 1.7, -1.1], "Al14": [-0.03, 3.2, 0.6], "O167": [-0.24, 2.46, 2.2], "O236": [-1.74, 1.23, -2.6], "Si163": [-3.55, -0.82, -1.94]}, "PBEsol's initial-state changes of the near atoms' lines, with no hole, eV": {"O84 1s": 4.25, "O123 1s": 4.31, "Al27 2p": 0.45, "O221 1s": 0.61, "Al29 2p": 0.71, "O185 1s": 1.22, "O82 1s": 0.49, "Al41 2p": 0.96, "O67 1s": 0.03, "O230 1s": 1.22, "O197 1s": -0.35, "O97 1s": 0.51, "O111 1s": 0.65, "Al16 2p": 0.51, "Al17 2p": 0.57, "Al14 2p": 0.46, "O167 1s": 0.57}}, {"charge": "0", "net_spin_moment_mu_B": 0, "Fermi levels at which our DFT code's HSE06 has it lowest of the charges that stayed at the defect, in eV over the valence edge of amorphous Al₂O₃ where that layer comes nearest, in a gap of 5.44 eV": [0.6, 2.09], "place": "3.7 Å into the amorphous Al₂O₃ from interface 2", "new_bonds_angstrom": {"Al3–O74": 2.04, "Al16–O123": 1.92, "Al17–O236": 1.71, "Al27–O84": 1.82, "Al29–O84": 2.05, "Al37–O190": 2.04, "O84–O123": 1.43, "Si144–O236": 1.62}, "broken_bonds_angstrom": {"Al17–O84": 3.05, "Al27–O123": 2.65, "Al29–O123": 2.33, "Al37–O197": 3.38, "O84–Si144": 4.75}, "atoms_with_a_hole": [{"atom": "O236", "which": "added, and now on one of the stack's own sites", "place": "0.3 Å into the amorphous SiO₂ from interface 2", "bonds_angstrom": {"Si144": 1.619, "Al17": 1.713}, "bond_angles_degrees": [144], "iao_charge": -0.94, "O 1s shift, eV": {"HSE06": -0.19, "r²SCAN": -0.17, "PBEsol": -0.17}, "parts_of_PBEsol's_shift_eV": {"initial_state": -0.36, "final_state": 0.19}, "size_check_eV": 0.04}, {"atom": "Al17", "which": "bonded to the added O", "place": "1.2 Å into the amorphous Al₂O₃ from interface 2", "bonds_angstrom": {"O236": 1.713, "O97": 1.715, "O111": 1.795, "O181": 1.849}, "iao_charge": 1.38, "Al 2p shift, eV": {"HSE06": 0.42, "r²SCAN": 0.4, "PBEsol": 0.41}, "parts_of_PBEsol's_shift_eV": {"initial_state": 0.27, "final_state": 0.14}, "change_eV": {"HSE06": 0.14, "r²SCAN": 0.14, "PBEsol": 0.13}, "parts_of_PBEsol's_change_eV": {"initial_state": 0.14, "final_state": -0.01}, "size_check_eV": -0.01}, {"atom": "Si163", "which": "4.9 Å from the defect's centre", "place": "0.4 Å into the amorphous Al₂O₃ from interface 2", "bonds_angstrom": {"O204": 1.577, "O120": 1.643, "O111": 1.643, "O68": 1.645}, "iao_charge": 1.81, "Si 2p shift, eV": {"HSE06": 0.57, "r²SCAN": 0.55, "PBEsol": 0.52}, "parts_of_PBEsol's_shift_eV": {"initial_state": 0.72, "final_state": -0.2}, "change_eV": {"HSE06": 0.08, "r²SCAN": 0.08, "PBEsol": 0.07}, "parts_of_PBEsol's_change_eV": {"initial_state": 0.06, "final_state": 0.01}, "size_check_eV": -0.02}, {"atom": "O84", "which": "1.4 Å from the defect's centre", "place": "2.5 Å into the amorphous Al₂O₃ from interface 2", "bonds_angstrom": {"O123": 1.433, "Al27": 1.819, "Al29": 2.052}, "bond_angles_degrees": [82, 108, 165], "iao_charge": -0.44, "O 1s shift, eV": {"HSE06": 2.08, "r²SCAN": 1.87}, "change_eV": {"HSE06": 2.38, "r²SCAN": 2.16}, "size_check_eV": -0.01}], "near_atoms_angstrom": {"O123": [0.0, 0.0, 0.0], "O84": [-0.39, 0.71, -1.18], "Al41": [0.17, -1.78, -0.42], "Al16": [1.63, 0.31, 0.96], "O59": [1.7, -1.46, 0.6], "Al29": [-2.2, -0.17, -0.76], "O230": [-2.3, 0.9, 0.59], "O185": [-1.42, -1.68, -1.3], "O82": [2.25, 1.19, -0.59], "Al27": [1.11, 1.34, -1.99], "O223": [0.62, 1.2, 2.42], "O67": [1.16, -1.79, -1.9], "O92": [-1.5, -2.2, 1.78], "O167": [-0.42, 3.16, 0.79], "O199": [0.27, -3.41, 0.3], "Al25": [-2.21, 2.63, 0.61], "O177": [-2.09, 0.07, 2.98], "Al17": [-2.57, 2.39, -2.51], "O236": [-1.9, 1.93, -4.02], "Si163": [-3.64, -0.17, -3.33]}, "PBEsol's initial-state changes of the near atoms' lines, with no hole, eV": {"O123 1s": 2.26, "O84 1s": 2.62, "Al41 2p": 0.11, "Al16 2p": -0.02, "O59 1s": -0.05, "Al29 2p": 0.22, "O230 1s": 0.08, "O185 1s": 0.38, "O82 1s": -0.02, "Al27 2p": -0.12, "O223 1s": -0.33, "O67 1s": -0.45, "O92 1s": -0.05, "O167 1s": 0.09, "O199 1s": 0.18, "Al25 2p": 0.03, "O177 1s": 0.1}}, {"charge": "−2", "net_spin_moment_mu_B": 0, "Fermi levels at which our DFT code's HSE06 has it lowest of the charges that stayed at the defect, in eV over the valence edge of amorphous Al₂O₃ where that layer comes nearest, in a gap of 5.44 eV": [2.18, 5.44], "place": "0.4 Å into the amorphous SiO₂ from interface 2", "new_bonds_angstrom": {"Al3–O74": 2.23, "Al3–O84": 1.92, "Al17–O236": 1.91, "Al37–O84": 1.86, "Si144–O236": 1.66, "Si163–O236": 1.98}, "broken_bonds_angstrom": {"Al37–O197": 3.15, "O84–Si144": 2.8}, "atoms_with_a_hole": [{"atom": "O236", "which": "added", "place": "0.4 Å into the amorphous SiO₂ from interface 2", "bonds_angstrom": {"Si144": 1.655, "Al17": 1.907, "Si163": 1.981}, "bond_angles_degrees": [93, 116, 150], "iao_charge": -0.89, "O 1s shift, eV": {"HSE06": -0.86, "r²SCAN": -0.85, "PBEsol": -0.77}, "parts_of_PBEsol's_shift_eV": {"initial_state": -0.83, "final_state": 0.06}, "size_check_eV": 0.21}, {"atom": "Al17", "which": "bonded to the added O", "place": "1.1 Å into the amorphous Al₂O₃ from interface 2", "bonds_angstrom": {"O97": 1.747, "O84": 1.776, "O236": 1.907, "O111": 1.91, "O181": 1.924}, "iao_charge": 1.33, "Al 2p shift, eV": {"HSE06": -1.06, "r²SCAN": -1.05, "PBEsol": -1.0}, "parts_of_PBEsol's_shift_eV": {"initial_state": -1.06, "final_state": 0.06}, "change_eV": {"HSE06": -1.34, "r²SCAN": -1.31, "PBEsol": -1.28}, "parts_of_PBEsol's_change_eV": {"initial_state": -1.2, "final_state": -0.08}, "size_check_eV": 0.07}, {"atom": "Si163", "which": "bonded to the added O", "place": "0.3 Å into the amorphous Al₂O₃ from interface 2", "bonds_angstrom": {"O204": 1.595, "O111": 1.657, "O68": 1.71, "O120": 1.789, "O236": 1.981}, "iao_charge": 1.75, "Si 2p shift, eV": {"HSE06": -0.64, "r²SCAN": -0.66, "PBEsol": -0.65}, "parts_of_PBEsol's_shift_eV": {"initial_state": -0.3, "final_state": -0.35}, "change_eV": {"HSE06": -1.14, "r²SCAN": -1.13, "PBEsol": -1.1}, "parts_of_PBEsol's_change_eV": {"initial_state": -0.96, "final_state": -0.14}, "size_check_eV": 0.12}, {"atom": "O84", "which": "2.7 Å from the defect's centre", "place": "0.5 Å into the amorphous Al₂O₃ from interface 2", "bonds_angstrom": {"Al17": 1.776, "Al37": 1.86, "Al3": 1.924}, "bond_angles_degrees": [93, 114, 146], "iao_charge": -0.93, "O 1s shift, eV": {"HSE06": -2.23, "r²SCAN": -2.22, "PBEsol": -2.08}, "parts_of_PBEsol's_shift_eV": {"initial_state": -2.06, "final_state": -0.02}, "change_eV": {"HSE06": -1.93, "r²SCAN": -1.94, "PBEsol": -1.8}, "parts_of_PBEsol's_change_eV": {"initial_state": -1.57, "final_state": -0.23}, "size_check_eV": 0.08}], "near_atoms_angstrom": {"O236": [0.0, 0.0, 0.0], "Si144": [0.71, 0.73, -1.3], "Al17": [-0.17, 1.07, 1.57], "Si163": [-1.07, -1.48, 0.76], "O111": [-0.52, -0.73, 2.13], "O68": [-2.36, -0.67, -0.01], "O209": [-0.23, 1.99, -1.65], "O101": [2.23, 1.1, -0.92], "O84": [0.82, 2.4, 0.95], "O204": [-0.14, -2.7, 0.31], "O69": [0.67, -0.11, -2.68], "O181": [-2.06, 1.43, 1.68], "Si135": [-3.11, 0.58, 0.75], "Al37": [2.58, 1.94, 0.55], "O97": [0.26, 1.54, 3.2], "O221": [2.66, 1.09, 2.15], "O193": [-0.42, -2.36, -2.78]}, "PBEsol's initial-state changes of the near atoms' lines, with no hole, eV": {"Si144 2p": -0.73, "Al17 2p": -1.2, "Si163 2p": -0.96, "O111 1s": -1.57, "O68 1s": -1.26, "O209 1s": -0.88, "O101 1s": -0.97, "O84 1s": -1.57, "O204 1s": -1.35, "O69 1s": -0.75, "O181 1s": -1.19, "Si135 2p": -1.22, "Al37 2p": -1.59, "O97 1s": -1.78, "O221 1s": -1.22, "O193 1s": -0.64}}], "agreement_of_the_functionals_on_the_changes": {"margin": 0.1, "all methods": {"on_each_atom's_sign": {"agree": 5, "disagree": 0, "too_close_to_tell": 1}, "on_each_pair's_order": {"agree": 14, "disagree": 0, "too_close_to_tell": 1}}, "r²SCAN against HSE06": {"on_each_atom's_sign": {"agree": 5, "disagree": 0, "too_close_to_tell": 1}, "on_each_pair's_order": {"agree": 14, "disagree": 0, "too_close_to_tell": 1}, "mean_difference": -0.0317, "mean_absolute_difference_as_percent_of_the_mean_size": 3.9, "mean_absolute_difference_in_changes_between_atoms_as_percent_of_their_mean_size": 4.8}, "PBEsol against HSE06": {"on_each_atom's_sign": {"agree": 4, "disagree": 0, "too_close_to_tell": 1}, "on_each_pair's_order": {"agree": 9, "disagree": 0, "too_close_to_tell": 1}, "mean_difference": 0.042, "mean_absolute_difference_as_percent_of_the_mean_size": 5.4, "mean_absolute_difference_in_changes_between_atoms_as_percent_of_their_mean_size": 6.3}}, "median minutes for one hole on 32 CPUs, with each functional starting from the last one's orbitals": {"PBEsol": 3.0, "r²SCAN": 3.2, "HSE06": 13.3}, "run_times": ["single points of the ground state in VASP, in PBEsol, then r²SCAN, then HSE06, 4 runs (235 to 236 atoms): 975 to 2,727 s each on 32 vCPUs (AMD EPYC, Intel Xeon).", "single points with a core hole in VASP, in PBEsol, then r²SCAN, then HSE06, 26 runs (235 to 236 atoms): 845 to 5,422 s each on 32 vCPUs (AMD EPYC, Intel Xeon).", "single points with a core hole in VASP, in PBEsol, then r²SCAN (236 atoms): 5,501 s on 32 vCPUs (Intel Xeon).", "single points with a core hole and no empty bands in VASP, from PBEsol's ground state, in PBEsol (236 atoms): 141 s on 32 vCPUs (AMD EPYC)."]}